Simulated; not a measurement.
{"material": "amorphous Ge₃₀In₆Se₆₄", "family": "selector and phase-change alloys", "design": {"base": "Se", "second": "Ge", "second_percent": 30, "third": "In", "third_percent": 6, "fourth": null, "fourth_percent": 0}, "nominal_atomic_percent": {"Ge": 30.0, "In": 6.0, "Se": 64.0}, "method": "One cell of this glass, which learned potentials quenched from the melt and DFT then relaxed. One cell's values scatter about the glass's. The melts were cooled under a load, which was chosen to bring six trial glasses near their measured densities. So fast a quench leaves more disorder than a real glass has, and the composition may really crystallise or unmix. VASP then calculated the cells in r²SCAN+rVV10 at one k-point, without spin. A cell counts as relaxed if no force is over 0.15 eV/Å. A learned potential proposes how the ions follow a strain or a field, and directions in which it slides are pinned. That can leave one cell's modulus a fifth too high. The moduli are Voigt's averages, an upper bound. Neighbours are counted within 0.4 Å of the sum of their covalent radii but not across four-membered rings, and their means are over the atoms. The mean bond length averages each kind of bond's median. The formation energy is from the elements' crystals and molecules, whose runs had their own cutoff and k-meshes, with no correction. The electrons' responses are plain r²SCAN's. The spectrum is of independent electrons on a finer mesh, with the empty bands raised by HSE06's shift. Tauc's line is fitted where α is 100,000 to 400,000 per cm. The index is at 1550 nm, from that spectrum alone. The index leaves out the defects' absorption, below the Tauc gap or under 0.25 eV in r²SCAN. A nearly gapless cell's index can be a fifth from the others'.", "check_against_measurements": {"summary": "Against measurements on chalcogenide films and glasses, this method's mean error, and its root-mean-square error in a change, were: density 3% low and 4% (32 cases, and 1 with no value); Young's modulus 14% low and 20% (32 cases); index 7% high and 11% (18 cases); dielectric constant κ 4% high and 24% (8 cases, and 2 with no value); Tauc gap 22% low and 29% (27 cases). Over amorphous materials of all sorts, they were 1% high and 2% for 50 bond lengths, and 1% high and 13% for 53 coordination numbers. Between like materials the Tauc gap did no better than predicting no change. There were too few cases to judge dielectric constant κ. No formation energy or thermal conductivity was compared.", "properties": {"density": {"bar": "met", "least_change_taken_as_resolved": "10%"}, "Young's modulus": {"bar": "missed, with an error in a change of 20%, against a bar of 13% and 44% for predicting no change", "least_change_taken_as_resolved": "22%"}, "refractive index": {"bar": "missed, with an error in a change of 11%, against a bar of 3.5% and 22% for predicting no change", "least_change_taken_as_resolved": "13%"}, "mean bond length": {"bar": "missed, with an error in a change of 2.7% among films, against a bar of 2% and 22% for predicting no change", "least_change_taken_as_resolved": "4%"}, "mean coordination number": {"bar": "missed, with an error in a change of 13% (15% among films), against a bar of 10% and 69% for predicting no change", "least_change_taken_as_resolved": "17%"}}, "failed": {"Tauc gap, between like materials": "an error in a change of 29%, against a bar of 9% and 24% for predicting no change"}}, "atoms_in_the_cell": {"Ge": 30, "In": 6, "Se": 64}, "density_g_per_cm3": 4.429, "youngs_modulus_gpa": 18.888, "mean_coordination": 2.86, "mean_bond_length_angstrom": 2.452, "formation_energy_ev_per_atom": -0.245, "static_dielectric_constant": 11.243, "refractive_index": 2.63, "tauc_gap_ev": 1.335, "bulk_modulus_gpa": 13.4, "shear_modulus_gpa": 7.465, "electronic_dielectric_constant": 6.621, "hse06_gap_between_levels_at_gamma_ev": 1.265, "failures": [], "structure_from_the_learned_potential": {"cubic_cell_side_angstrom": 14.229, "positions_angstrom": {"Ge": [[6.778, 11.334, 9.993], [7.543, 6.978, 2.338], [11.403, 10.76, 7.145], [5.475, 9.462, 0.938], [4.444, 12.043, 12.569], [10.113, 0.006, 13.21], [7.204, 5.22, 9.495], [2.254, 1.61, 12.217], [12.245, 4.133, 4.413], [5.367, 7.737, 8.244], [4.685, 1.185, 0.554], [10.787, 6.462, 1.848], [9.866, 11.882, 4.514], [0.331, 3.172, 9.642], [8.449, 2.901, 7.267], [2.825, 12.867, 5.329], [11.387, 2.026, 8.148], [14.126, 9.982, 9.228], [11.988, 11.687, 13.844], [13.256, 9.026, 0.493], [7.625, 10.932, 2.734], [13.907, 0.533, 13.54], [3.348, 11.093, 8.729], [13.401, 6.707, 11.031], [10.389, 6.254, 10.818], [4.196, 1.577, 3.572], [1.745, 3.975, 4.081], [8.982, 3.979, 3.658], [0.325, 1.528, 6.369], [8.86, 8.407, 8.444]], "In": [[0.484, 6.754, 2.409], [3.836, 12.309, 2.095], [2.373, 8.388, 5.718], [1.976, 7.13, 8.921], [11.57, 2.262, 1.464], [4.109, 6.49, 2.721]], "Se": [[5.494, 6.455, 10.436], [2.228, 0.191, 7.02], [0.172, 8.417, 7.369], [3.431, 6.309, 6.929], [6.045, 10.24, 11.9], [5.001, 12.769, 9.198], [4.934, 13.727, 4.565], [8.94, 4.419, 10.912], [10.599, 8.554, 6.849], [14.097, 11.275, 0.601], [1.679, 13.627, 12.914], [1.144, 5.283, 10.745], [2.277, 1.847, 9.872], [8.171, 13.148, 3.438], [2.45, 8.536, 3.147], [10.085, 2.284, 13.62], [6.085, 6.408, 4.259], [0.376, 3.713, 7.361], [13.301, 0.337, 1.518], [7.248, 10.117, 8.013], [5.737, 13.286, 0.336], [12.091, 12.303, 3.809], [3.453, 10.407, 0.055], [11.847, 6.116, 12.717], [12.097, 6.305, 9.128], [9.258, 8.347, 10.768], [0.28, 2.063, 4.044], [2.674, 0.903, 1.803], [7.941, 6.403, 7.537], [5.96, 2.312, 2.192], [10.441, 2.089, 3.785], [8.235, 14.139, 11.796], [8.254, 4.623, 1.532], [5.511, 7.132, 0.53], [3.618, 9.038, 9.872], [0.653, 7.449, 14.108], [12.548, 8.359, 2.671], [2.401, 4.645, 1.894], [6.423, 3.233, 8.536], [10.21, 5.962, 4.298], [12.55, 0.405, 6.841], [7.322, 3.262, 5.206], [7.576, 10.443, 0.413], [13.131, 10.932, 5.495], [0.423, 5.79, 4.878], [1.571, 12.139, 3.532], [9.275, 0.992, 8.393], [10.566, 4.066, 7.21], [8.869, 12.412, 10.305], [11.414, 9.472, 13.263], [9.791, 12.411, 6.795], [5.371, 10.22, 3.257], [12.412, 2.399, 10.312], [0.333, 8.789, 11.251], [4.406, 2.403, 12.783], [1.193, 11.948, 9.176], [12.247, 13.494, 12.104], [12.662, 4.617, 1.869], [0.332, 2.782, 13.058], [3.716, 10.731, 6.368], [10.191, 12.691, 0.795], [9.113, 9.669, 4.033], [3.688, 3.25, 5.218], [12.007, 10.987, 9.416]]}}, "structure_relaxed_by_dft": {"cubic_cell_side_angstrom": 14.374, "positions_angstrom": {"Ge": [[6.983, 11.512, 10.107], [7.524, 7.211, 2.274], [11.791, 10.682, 7.19], [5.383, 9.724, 0.976], [4.646, 12.428, 12.728], [10.196, 14.246, 13.309], [7.55, 5.282, 9.547], [2.335, 1.845, 12.387], [12.327, 4.043, 4.465], [5.601, 7.806, 8.317], [4.783, 1.316, 0.507], [10.971, 6.542, 1.926], [9.854, 11.759, 4.745], [14.028, 2.83, 10.08], [8.53, 2.965, 7.081], [2.724, 13.09, 5.364], [11.254, 1.46, 7.737], [0.132, 10.1, 9.447], [11.866, 11.689, 14.146], [13.31, 9.097, 0.721], [7.528, 11.004, 2.958], [13.9, 1.05, 13.333], [3.542, 11.167, 8.86], [13.896, 6.791, 11.147], [10.815, 6.386, 10.912], [4.046, 1.685, 3.563], [1.753, 4.072, 4.273], [8.995, 4.193, 3.619], [0.141, 1.543, 6.263], [9.147, 8.474, 8.571]], "In": [[0.409, 6.713, 2.575], [3.821, 12.684, 2.105], [2.483, 8.591, 5.859], [2.222, 7.097, 9.028], [11.645, 2.227, 1.41], [4.057, 6.723, 2.85]], "Se": [[5.829, 6.543, 10.485], [1.948, 0.122, 7.068], [0.377, 8.533, 7.609], [3.589, 6.454, 6.916], [6.26, 10.553, 12.089], [5.172, 12.859, 9.253], [4.841, 13.974, 4.588], [9.312, 4.584, 10.987], [10.857, 8.534, 6.909], [14.022, 11.366, 0.73], [1.788, 14.106, 13.369], [1.499, 5.513, 10.914], [1.943, 1.715, 10.087], [8.169, 13.133, 3.809], [2.294, 8.681, 3.282], [10.237, 2.194, 13.625], [6.117, 6.844, 4.297], [0.032, 3.42, 7.632], [13.445, 0.45, 1.305], [7.403, 10.102, 8.205], [5.863, 13.543, 0.457], [11.997, 12.072, 3.757], [3.476, 10.786, 0.006], [12.276, 6.142, 12.778], [12.513, 6.417, 9.242], [9.646, 8.489, 10.864], [0.334, 2.191, 3.928], [2.661, 0.896, 1.608], [8.292, 6.466, 7.601], [5.912, 2.434, 2.283], [10.35, 2.229, 3.707], [8.254, 14.326, 11.899], [8.191, 4.836, 1.518], [5.409, 7.378, 0.588], [3.887, 9.079, 9.918], [0.6, 7.571, 0.08], [12.625, 8.332, 2.897], [2.432, 4.783, 2.076], [6.803, 3.211, 8.729], [10.384, 6.01, 4.361], [12.493, 0.38, 6.008], [7.307, 3.835, 5.255], [7.561, 10.626, 0.6], [13.337, 10.935, 5.395], [0.375, 5.819, 5.098], [1.547, 12.369, 3.521], [9.037, 0.689, 7.144], [10.751, 3.802, 7.347], [8.898, 12.887, 10.178], [11.326, 9.398, 13.814], [10.058, 12.232, 7.034], [5.198, 10.445, 3.295], [12.151, 0.989, 9.818], [0.373, 9.023, 11.531], [4.677, 2.325, 12.765], [1.48, 12.041, 9.568], [11.953, 13.043, 12.203], [12.759, 4.651, 1.922], [0.903, 3.288, 13.535], [3.74, 10.945, 6.452], [10.164, 12.883, 0.934], [8.932, 9.609, 4.258], [3.673, 3.257, 5.373], [12.388, 11.108, 9.411]]}}, "run_times": ["melt and quench on a learned NEP in LAMMPS, and an anneal on PET-MAD-S 1.6, 6 runs (100 atoms): 1,178 to 1,705 s each on 4 vCPUs (AMD EPYC).", "r²SCAN+rVV10 relaxation in VASP, 6 runs (100 atoms): 537 to 2,840 s each on 16 vCPUs (AMD EPYC).", "r²SCAN response to a field in VASP, 4 runs (100 atoms): 1,456 to 2,818 s each on 16 vCPUs (AMD EPYC).", "r²SCAN+rVV10 force constants in VASP, 4 runs (100 atoms): 499 to 1,047 s each on 16 vCPUs (AMD EPYC).", "r²SCAN+rVV10 elastic constants in VASP, 6 runs (100 atoms): 752 to 1,361 s each on 16 vCPUs (AMD EPYC).", "HSE06 levels in VASP, 4 runs (100 atoms): 189 to 285 s each on 16 vCPUs (AMD EPYC, Intel Xeon).", "r²SCAN optical spectrum in VASP, 4 runs (100 atoms): 496 to 849 s each on 16 vCPUs (AMD EPYC)."]}